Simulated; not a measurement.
{"formula": "BiPO4", "space_group": "P2_1/m", "property": "Seebeck coefficient against doping and temperature", "of": {"carriers": "electrons"}, "method": {"name": "Boltzmann equation at a constant relaxation time, on r²SCAN's bands with spin–orbit coupling", "program": "The DFT code and BoltzTraP2 26.3.1", "known_error": "In our only tests with gaps over 1 eV in r²SCAN, on three oxides and TiCoSb, whose gaps reach 2.2 eV, it fell short of all 14 measured coefficients, typically by a third."}, "notes": ["BoltzTraP2 interpolated the bands from 510 k-points that symmetry leaves distinct, and misses further points near the edges by about 2 meV.", "Each mass is that of one parabolic band with as many electrons and the same conductivity or Seebeck coefficient.", "The values without an axis are for grains of all orientations side by side. In so low a symmetry the axes are the conductivity's principal ones, which are found anew at each doping and temperature.", "While one sign of carrier conducts, the coefficient depends on how the relaxation time changes with energy, and not on its length. The second set of values has scattering in proportion to the density of states, which in doped crystals missed measurements by more, nearly always falling short, and sometimes had the wrong sign.", "Doping only moves the Fermi level in the static crystal's bands, which is crude at 10²¹ per cm³. Phonon drag and polarons are left out, and whether the crystal can be so doped or so heated isn't calculated.", "The remaining notes are on the crystal's structure and ground state.", "With spin–orbit coupling a gap in r²SCAN is usually too narrow, so it needn't be nearer the real one than the gap without."], "caution": "Some of these results are doubtful; see the notes after them.", "values": {"net_doping_per_cm3": [1e+18, 1e+19, 1e+20, 1e+21], "seebeck_coefficient_microvolt_per_K": {"300 K": [-684, -487, -294, -125], "600 K": [-767, -569, -371, -178], "900 K": [-800, -602, -403, -205]}, "seebeck_coefficient_with_scattering_by_density_of_states_microvolt_per_K": {"300 K": [-584, -387, -203, -93], "600 K": [-720, -522, -328, -158], "900 K": [-775, -577, -380, -191]}, "seebeck_coefficient_by_axis_microvolt_per_K": {"best conducting": {"300 K": [-690, -493, -302, -136], "600 K": [-776, -577, -380, -184], "900 K": [-801, -602, -404, -203]}, "second": {"300 K": [-671, -473, -278, -99], "600 K": [-744, -545, -348, -158], "900 K": [-788, -590, -392, -199]}, "third": {"300 K": [-688, -489, -292, -108], "600 K": [-767, -569, -371, -183], "900 K": [-826, -628, -430, -240]}}, "conductivity_over_relaxation_time_1e18_per_ohm_m_s": {"300 K": [0.018, 0.18, 1.8, 15], "600 K": [0.015, 0.14, 1.4, 13], "900 K": [0.013, 0.13, 1.2, 12]}, "conductivity_over_relaxation_time_by_axis_1e18_per_ohm_m_s": {"best conducting": {"300 K": [0.035, 0.35, 3.4, 31], "600 K": [0.03, 0.3, 3.0, 28], "900 K": [0.026, 0.26, 2.6, 25]}, "second": {"300 K": [0.016, 0.16, 1.5, 11], "600 K": [0.011, 0.11, 1.1, 8.9], "900 K": [0.0085, 0.085, 0.84, 7.6]}, "third": {"300 K": [0.0041, 0.041, 0.4, 3.3], "600 K": [0.0031, 0.031, 0.31, 2.8], "900 K": [0.0029, 0.029, 0.28, 2.7]}}, "fermi_level_above_the_conduction_band_bottom_eV": {"300 K": [-0.13, -0.08, -0.01, 0.07], "600 K": [-0.34, -0.22, -0.1, 0.04], "900 K": [-0.56, -0.38, -0.2, 0.0]}, "conductivity_mass_in_electron_masses": {"300 K": [1.5, 1.5, 1.6, 1.9], "600 K": [1.9, 1.9, 2.0, 2.1], "900 K": [2.2, 2.2, 2.3, 2.4]}, "seebeck_mass_in_electron_masses": {"300 K": [4.4, 4.4, 4.5, 4.8], "600 K": [4.2, 4.2, 4.2, 3.9], "900 K": [3.6, 3.6, 3.6, 3.3]}, "highest_power_factor_over_relaxation_time_1e10_W_per_m_K2_s": {"300 K": 25, "600 K": 42, "900 K": 50}, "doping_at_that_power_factor_per_cm3": {"300 K": 7e+20, "600 K": 1e+21, "900 K": 1e+21}, "seebeck_coefficient_at_that_power_factor_microvolt_per_K": {"300 K": -154, "600 K": -178, "900 K": -205}, "gap_of_these_bands_eV": 3.89}, "structure": {"cell": {"a": 4.729, "b": 7.105, "c": 4.883, "beta": 96.7}, "sites": [["Bi", "2e", 0.1627, 0.25, 0.1398], ["P", "2e", 0.6933, 0.25, 0.6259], ["O", "2e", 0.3675, 0.25, 0.605], ["O", "2e", 0.7639, 0.25, 0.324], ["O", "4f", 0.1741, 0.5801, 0.2094]], "relaxed_in": "r²SCAN", "starting_structure": "a calculated one from the Materials Project"}, "ground_state": {"method": "r²SCAN", "program": "dft", "energy_above_hull_meV_per_atom": 0, "magnetic_order": "none"}, "notes_on_the_results": {"notes": ["The bands have a gap of 3.89 eV, against a gap of 4.54 eV without spin–orbit coupling.", "Within 0.3 eV of their bottom, the conduction bands have minima at the zone-boundary point k = (0, 0, 0.5) (one valley) and at a point near k = (0.46, 0.5, −0.15) (2 valleys, 0.02 eV higher). Here k is in the reciprocal axes of the conventional cell. Valleys with a barrier of under 15 meV between them count as one.", "The highest power factor is sought among the dopings of 10¹⁷ to 10²¹ per cm³ that give the coefficient the carriers' own sign, and leave the Fermi level within 0.5 eV of the gap. At 600 and 900 K it is still rising at one of those limits.", "The remaining notes are on the crystal's structure and ground state.", "The crystal's relaxation moved far from the starting structure.", "Without spin–orbit coupling, a wide gap in r²SCAN of an oxide of Bi is typically within about 10% of the measured edge of absorption."]}, "run_times": {"this_property": ["r²SCAN+SOC single point with band energies, 3 runs (12 atoms, 60 k-points): from 15 s (bands at 80 k-points) to 40 s (bands at 278 k-points) on 16 vCPUs (AMD EPYC), summing to 82 s.", "BoltzTraP2, band interpolation and Boltzmann transport (12 atoms, 9 bands, 510 irreducible k-points): 6 s on 4 vCPUs (AMD EPYC).", "BoltzTraP2, band interpolation and search for valleys (12 atoms, 9 bands, 510 irreducible k-points): 4 s on 4 vCPUs (AMD EPYC).", "Together these used 23 vCPU-minutes."]}}